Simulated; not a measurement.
{"formula": "Cs3Rb4NaBr8", "space_group": "R-3m", "property": "band gap", "method": {"name": "HSE06, without phonons or spin–orbit coupling, but for the values that name the coupling", "program": "dft"}, "notes": ["Whether the gap is direct is left open, since the calculated cell is nearly 4 copies of a smaller one, whose bands it folds together.", "The change that spin–orbit coupling makes to the gap is from HSE06 made self-consistent with it."], "values": {"band_gap_eV": 5.3, "gap_type": null, "least_direct_gap_eV": null, "band_gap_with_spin_orbit_eV": 5.12}, "structure": {"cell": {"a": 9.777, "c": 23.901}, "sites": [["Cs", "9d", 0.5, 0, 0.5], ["Rb", "3a", 0, 0, 0], ["Rb", "9e", 0.5, 0, 0], ["Na", "3b", 0, 0, 0.5], ["Br", "6c", 0, 0, 0.2558], ["Br", "18h", 0.1547, 0.8453, 0.5825]], "relaxed_in": "r²SCAN+rVV10", "starting_structure": "a calculated one from the Alexandria database"}, "ground_state": {"method": "r²SCAN+rVV10", "program": "dft", "energy_above_hull_meV_per_atom": 53, "band_gap_eV": 4.64, "magnetic_order": "none"}, "notes_on_the_results": {"notes": ["The remaining notes are on the crystal's structure and ground state.", "The crystal's relaxation began in space group C2/m with 16 atoms in the primitive cell, and ended within 0.03 Å of the higher symmetry of space group R-3m."], "on_the_method": {"known_error": "In our tests on ten ionic halides to which it gave 4 to 6 eV, HSE06 was 1.1 to 2.6 eV narrower than the measured band gap."}}, "run_times": {"this_property": ["HSE06 single point (16 atoms, 2×2×2 k-mesh): 22 s on 32 vCPUs (Intel Xeon).", "r²SCAN+SOC single point with band energies (16 atoms, 2×2×2 k-mesh, with a search for the band edges over many further k-points): 23 s on 16 vCPUs (Intel Xeon).", "HSE06 single point with band energies (16 atoms, 6 k-points, bands at 4 k-points): 34 s on 16 vCPUs (Intel Xeon).", "HSE06+SOC single point (16 atoms, 6 k-points): 74 s on 16 vCPUs (Intel Xeon).", "r²SCAN single point (16 atoms, 16 k-points): 20 s on 4 vCPUs (Intel Xeon).", "r²SCAN single point (16 atoms, 4×4×4 k-mesh): 8 s on 16 vCPUs (Intel Xeon).", "r²SCAN single point with band energies (16 atoms, 16 k-points, bands at 50 k-points): 15 s on 16 vCPUs (Intel Xeon).", "r²SCAN single point with band energies (16 atoms, 16 k-points, bands at 13 k-points): 27 s on 4 vCPUs (Intel Xeon).", "Together these used 56 vCPU-minutes."]}}